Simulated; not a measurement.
{"formula": "MgBeSi2P4", "space_group": "I-4", "property": "point defect", "of": {"defect": "P vacancy"}, "method": {"name": "r²SCAN supercell at one k-point, searched from several starting structures in PBEsol, corrected for its size, and set against HSE06's band edges", "program": "VASP 6.6.1, with our DFT code for the band edges and the permittivity, and pydefect 0.10.1 for the correction", "known_error": "Seven anion vacancies' levels were 0.6 eV from measured ones on average; formation energies were 0.5 eV off for Schottky and Frenkel pairs, nearly all in halides, and a like calculation of neutral oxygen vacancies was 0.8 eV off."}, "notes": ["Charges from +3 to −1 were calculated, in a supercell of 48 atoms whose images lie 10.0 Å apart. There, at one mean-value k-point, away from Γ, VASP relaxed 13 defect structures with PBEsol, and then, with r²SCAN, the best at each charge that the defect held. A relaxation stops, often at its first step in the second functional, once it is predicted to gain under 4 meV more in the first or 8 meV in the second, and that gain is counted. One that runs out of steps may have up to 50 meV left. The size correction (after Kumagai and Oba) uses a static permittivity of 10.1 to 10.4 by axis.", "The remaining notes are on the crystal's structure and ground state.", "The gap in r²SCAN is typically 20 to 30% too narrow, by our tests."], "caution": "Some of these results are doubtful; see the notes after them.", "structure": {"cell": {"a": 5.368, "c": 10.417}, "sites": [["Mg", "2a", 0, 0, 0], ["Be", "2c", 0, 0.5, 0.25], ["Si", "2b", 0, 0, 0.5], ["Si", "2d", 0, 0.5, 0.75], ["P", "8g", 0.2288, 0.2354, 0.3657]], "relaxed_in": "r²SCAN", "starting_structure": "a calculated one from the Open Quantum Materials Database"}, "values": {"host_band_gap_eV": 1.98, "stable_charges": [1, 0, -1], "further_charges_may_be_stable": true, "transition_levels": [{"charges": "+1/0", "above_valence_band_eV": 0.93, "below_conduction_band_eV": 1.05}, {"charges": "0/-1", "above_valence_band_eV": 1.46, "below_conduction_band_eV": 0.52}], "formation_energy_with_fermi_level_at_valence_band_top_eV": {"+1": 1.16, "0": 2.1, "-1": 3.55}, "formation_energy_with_fermi_level_in_mid_gap_eV": 2.1, "growth_for_these_energies": {"favours_the_defect": "most", "chemical_potentials_from_elements_at_0_K_eV": {"P": -0.55}, "in_equilibrium_with": ["the phases into which the crystal would decompose, in its place", "elemental Si", "solid MgSiP₂ from the Materials Project", "solid Mg₃P₂ from the Materials Project"]}, "opposite_growth": {"chemical_potentials_from_elements_at_0_K_eV": {"P": -0.09}, "in_equilibrium_with": ["the phases into which the crystal would decompose, in its place", "solid MgSiP₂ from the Materials Project", "solid MgP₄ from the Materials Project", "solid SiP₂ from the Materials Project"], "adds_to_formation_energy_eV": 0.46}, "unpaired_electrons": {"+1": 0, "0": 1, "-1": 0}, "capture_of_a_carrier": {"charge_before": 1, "captures": "electron", "zero_phonon_line_eV": 1.05, "relaxation_energy_eV": 0.26, "mean_phonon_energy_meV": 38, "huang_rhys_factor": 6.7, "classical_barrier_to_nonradiative_capture_eV": 0.61, "emission_peak_if_radiative_eV": 0.79, "emission_width_at_300_K_eV": 0.29}}, "ground_state": {"method": "r²SCAN", "program": "our DFT code", "energy_above_hull_meV_per_atom": 54, "magnetic_order": "none"}, "notes_on_the_results": {"notes": ["Aligned by the mean electrostatic potential, HSE06's valence-band top lies 0.33 eV below r²SCAN's, and its conduction-band bottom 0.07 eV above r²SCAN's, whose gap is 1.58 eV with the supercell's settings. Unless it is said below, a deep level stays put while those edges move, so its depth changes by that edge's shift.", "It isn't clear whether one of its orbitals shifts with a band edge from r²SCAN to HSE06, which leaves its level (+2/+1) unsettled.", "At a charge of +2, with one unpaired electron and 32% of the atoms' spin on one Si, its nearest Be (at first 2.23 Å away) moves about 0.55 Å outwards, its 2 nearest Si (at first 2.26 Å away) move by 0.1 to 0.5 Å outwards, and its nearest Mg (at first 2.47 Å away) moves about 0.35 Å inwards. At a charge of +1, its nearest Be (at first 2.23 Å away) moves about 0.55 Å outwards, its 2 nearest Si (at first 2.26 Å away) move by up to 0.2 Å outwards and 0.2 Å inwards, and its nearest Mg (at first 2.47 Å away) moves about 0.6 Å inwards. At a charge of 0, with one unpaired electron and 50% of the atoms' spin on two Si, its nearest Be (at first 2.23 Å away) moves about 0.55 Å outwards, its 2 nearest Si (at first 2.26 Å away) move by up to 0.2 Å inwards, and its nearest Mg (at first 2.47 Å away) moves about 0.7 Å inwards. At a charge of −1, its nearest Be (at first 2.23 Å away) moves about 0.5 Å outwards, its 2 nearest Si (at first 2.26 Å away) move about 0.1 Å inwards, and its nearest Mg (at first 2.47 Å away) moves about 0.85 Å inwards.", "These energies put the crystal 54 meV per atom above its competing phases of other formulas, so it is taken as level with them, which narrows the chemical potentials' range or fixes them.", "At a charge of +1 the defect can capture an electron from the conduction-band bottom, which frees 1.05 eV. The atoms then move, by 1.7 amu^½ Å in mass-weighted distance, and give 0.26 eV to phonons, so the emission peaks at 0.79 eV. Of that relaxation, 0.04 eV is the correction for the cell's size, mostly for the ions' polarisation beyond it. The motion and its forces are only those within the cell. By the forces that set off that motion, the phonons' mean energy is 38 meV, and so the Huang–Rhys factor is 6.7. That makes the band 0.23 eV wide at half its height in the cold, and 0.29 eV at 300 K. The two states' parabolas cross 0.61 eV up, which is the classical barrier to capture without light. Any error in HSE06's gap passes into these energies. Stiff modes rule the phonons' mean energy, so the Huang–Rhys factor is a lower bound. In our tests in GaN, this method's emission peaks were 0.15 to 0.9 eV too low.", "The energy at a charge of +2 turns on whether one of its orbitals shifts with a band edge from r²SCAN to HSE06, so neither that nor its levels are settled. Whether a charge more positive than +1 is stable isn't known, since that turns on an energy that this method can't give.", "These numbers aren't settled, and are only for information. With the Fermi level at the valence-band top, the formation energy came out at 1.12 eV at a charge of +3 and 1.12 eV at +2. Counted from the valence-band top, the runs put the level (+2/+1) at 0.05 eV.", "No growth is in equilibrium with so unstable a crystal. Its own atoms' chemical potentials are on average 0.05 eV higher than those that are used, and one element's may be many times that, which would shift the formation energies, but not the levels."]}, "run_times": {"this_property": ["Our DFT code, r²SCAN single point (8 atoms, 75 k-points): 4 s on 4 vCPUs (Intel Xeon 6975P-C).", "Our DFT code, HSE06 single point with band energies (8 atoms, 75 k-points, bands at 4 k-points): 44 s on 16 vCPUs (Intel Xeon).", "Our DFT code, r²SCAN single point with band energies (8 atoms, 128 k-points, bands at 4 k-points): 4 s on 4 vCPUs (AMD EPYC 9R45).", "Our DFT code, r²SCAN DFPT Γ-point phonons, permittivity and Born charges with their ground state (8 atoms, 5×5×5 k-mesh, further k-points of its own for the field's response): 52 s on 4 vCPUs (Intel Xeon 6975P-C).", "pydefect, finite-size charge corrections, 15 runs: 2 to 3 s each on 4 vCPUs, summing to 31 s.", "Its runs, timed or not, include those on the perfect crystal, and any on an element, but not those behind its hull of competing phases."]}}